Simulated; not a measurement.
{"formula": "Li2MnV(PO4)2F2", "space_group": "P-1", "property": "effective masses", "method": {"name": "r²SCAN+U without spin–orbit coupling or phonons, as the bare bands' conductivity masses, averaged over each edge's carriers at 300 K", "program": "The DFT code and BoltzTraP2 26.3.1"}, "notes": ["A carrier's mass is the harmonic mean over directions.", "The distance to the next band is the least at one k-point, among the states within 0.1 eV of the edge.", "The moments are held in their order, which a real crystal may have lost at 300 K. Another order, even of nearly the same energy, can halve or double a heavy mass.", "Values are capped at 50 mₑ. A heavier mass is only rough, and the interpolation's noise can make it far too light.", "These masses can depend strongly on the U, and with the same U two codes differed by a quarter in one of our tests. Real carriers in such a crystal may hop as small polarons, which are left out.", "The remaining notes are on the crystal's structure and ground state.", "In our tests on oxides, the gap in r²SCAN with a U missed measured ones by 0.5 eV on average, and was about as often too wide as too narrow.", "r²SCAN+U can choose the wrong magnetic order, or give one to a crystal that really has none."], "caution": "Some of these results are doubtful; see the notes after them.", "structure": {"cell": {"a": 5.18, "b": 5.229, "c": 7.31, "alpha": 109.87, "beta": 104.66, "gamma": 98.18}, "sites": [["Li", "2i", 0.4147, 0.0679, 0.6843], ["Mn", "1a", 0, 0, 0], ["V", "1h", 0.5, 0.5, 0.5], ["P", "2i", 0.0484, 0.3718, 0.7361], ["O", "2i", 0.1334, 0.6748, 0.8925], ["O", "2i", 0.1432, 0.1699, 0.838], ["O", "2i", 0.2077, 0.336, 0.5814], ["O", "2i", 0.2647, 0.7274, 0.3794], ["F", "2i", 0.3875, 0.1761, 0.2457]], "relaxed_in": "r²SCAN+U (U = 1.7 eV on Mn and 1 eV on V)", "starting_structure": "a calculated one from the Materials Project"}, "values": {"electron_mass_mₑ": 32, "electron_masses_by_direction_mₑ": {"at 7° from [11−1]": 18, "at 29° from [1−10]": 28, "at 25° from the normal to the bc plane": "over 50"}, "electron_density_of_states_mass_mₑ": 20, "effective_density_of_conduction_states_at_300_K_per_cm3": 2.3e+21, "distance_to_the_next_conduction_band_of_its_spin_eV": 0.65, "hole_mass_mₑ": 5.0, "hole_masses_by_direction_mₑ": {"at 20° from [10−1]": 2.4, "at 14° from [1−11]": 5.7, "at 27° from the normal to the ac plane": "over 50"}, "hole_density_of_states_mass_mₑ": 6.1, "effective_density_of_valence_states_at_300_K_per_cm3": 3.8e+20, "distance_to_the_next_valence_band_of_its_spin_eV": 0.28}, "ground_state": {"method": "r²SCAN+U", "program": "dft", "energy_above_hull_meV_per_atom": 8, "magnetic_order": "antiferromagnetic"}, "notes_on_the_results": {"notes": ["Electrons: 18.2 mₑ at 7° from [11−1], 28.0 at 29° from [1−10] and 440 at 25° from the normal to the bc plane, with a harmonic mean of 32.3. Their density-of-states mass, with all bands and valleys, is 20.1 mₑ. At the edge's own wavevector, the next band of its spin lies 0.73 eV higher. Among the states within 0.1 eV of the edge, that vertical distance falls to about 0.65 eV.", "Holes: 2.41 mₑ at 20° from [10−1], 5.66 at 14° from [1−11] and 140 at 27° from the normal to the ac plane, with a harmonic mean of 5.01. Their density-of-states mass, with all bands and valleys, is 6.08 mₑ. At the edge's own wavevector, the next band of its spin lies 0.40 eV lower. Among the states within 0.1 eV of the edge, that vertical distance falls to about 0.28 eV.", "The gap of these bands, 0.91 eV, is well under HSE06's, 2.50, but HSE06 can overstate the gaps of such compounds, so either may be the nearer.", "The magnetic cell is twice as large as the crystal's primitive cell. That folds the bands, so the next band can be the same one, brought from another wavevector."], "on_the_method": {"known_error": "We have no test on magnets or on bands as narrow as its electrons' and holes', whose masses depend strongly on the functional and the U, and whose real carriers often hop as small polarons."}}, "run_times": {"this_property": ["r²SCAN+U single point with band energies, 5 runs (32 atoms, 144 k-points, spin-polarised): from 50 s (bands at 86 k-points) to 2.6 min (bands at 320 k-points) on 16 vCPUs, summing to 7.1 min.", "BoltzTraP2, band interpolation and Boltzmann transport (32 atoms, 6 bands, 351 irreducible k-points): 3 s on 4 vCPUs (AMD EPYC).", "Together these used 1.9 vCPU-hours."]}}